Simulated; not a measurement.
{"formula": "Sb2(SO4)3", "space_group": "P2_1/c", "property": "point defect", "of": {"defect": "F on O's site", "site": ["O", "4e", 0.0948, 0.5537, 0.2387]}, "method": {"name": "DD-RSH-CAM supercell at one k-point, with the atoms held where r²SCAN left them after a search in PBEsol, and corrected for its size", "program": "VASP 6.6.1, with our DFT code for the band gap and the permittivities, and pydefect 0.10.1 for the correction", "known_error": "Seventeen donors' levels were 0.19 eV from measured ones on average, but the six deeper than 0.1 eV were 0.4 off and the worst 1.7."}, "notes": ["VASP then ran DD-RSH-CAM on four of the defect's structures and on the perfect cell, with the atoms held. Those are the states that were stable in r²SCAN or might become so, and the hybrid hasn't tested any other charge. The valence-band top is the perfect cell's highest level, moved by r²SCAN's step from its k-point to the true top, and the gap of 7.2 eV is DD-RSH-CAM's by our DFT code. These values leave out spin–orbit coupling, which narrows the ground state's gap by 0.11 eV. DD-RSH-CAM's share of exact exchange falls from 100% at short range to 30% at long range, which is the inverse of the crystal's electronic permittivity, and is half way between at 0.4 Å.", "Only the nearest neighbours are listed, so longer bonds may be left out.", "In our tests on nine oxides of Zn, Cd or main-group metals, DD-RSH-CAM's gap was always wider than the measured one, by 0.7 eV on average. So this gap may be too wide, and levels may lie nearer one edge or both than is given.", "The remaining notes are on the crystal's structure and ground state.", "The gap in r²SCAN is typically 20 to 30% too narrow, by our tests.", "With spin–orbit coupling a gap in r²SCAN is usually too narrow, so it needn't be nearer the real one than the gap without."], "caution": "Some of these results are doubtful; see the notes after them.", "values": {"host_band_gap_eV": 7.22, "stable_charges": [1, -1], "transition_levels": [{"charges": "+1/-1", "above_valence_band_eV": 4.14, "below_conduction_band_eV": 3.09}]}, "structure": {"cell": {"a": 13.169, "b": 4.822, "c": 17.804, "beta": 126.43}, "sites": [["Sb", "4e", 0.1223, 0.1969, 0.4429], ["Sb", "4e", 0.3487, 0.0552, 0.7793], ["S", "4e", 0.1625, 0.6297, 0.6091], ["S", "4e", 0.1779, 0.6759, 0.3306], ["S", "4e", 0.4419, 0.0574, 0.6123], ["O", "4e", 0.0524, 0.5058, 0.5981], ["O", "4e", 0.0948, 0.5537, 0.2387], ["O", "4e", 0.1551, 0.5606, 0.3989], ["O", "4e", 0.1361, 0.5912, 0.0705], ["O", "4e", 0.1702, 0.5248, 0.8338], ["O", "4e", 0.2072, 0.057, 0.0666], ["O", "4e", 0.2712, 0.641, 0.7112], ["O", "4e", 0.3128, 0.5882, 0.3714], ["O", "4e", 0.3184, 0.0663, 0.5193], ["O", "4e", 0.4339, 0.5474, 0.1851], ["O", "4e", 0.4701, 0.1115, 0.3938], ["O", "4e", 0.4849, 0.1422, 0.1313]], "relaxed_in": "r²SCAN", "starting_structure": "a calculated one from the Open Quantum Materials Database"}, "ground_state": {"method": "r²SCAN", "program": "our DFT code", "energy_above_hull_meV_per_atom": 0, "magnetic_order": "none"}, "notes_on_the_results": {"notes": ["Charges from +1 to −1 were calculated, in a supercell of 136 atoms whose images lie 9.6 Å apart. There, at one mean-value k-point, away from Γ, VASP relaxed 15 defect structures with PBEsol, and then, with r²SCAN, the best at each charge that the defect held. A relaxation stops, often at its first step in the second functional, once it is predicted to gain under 4 meV more in the first or 8 meV in the second, and that gain is counted. One that runs out of steps may have up to 50 meV left. The size correction (after Kumagai and Oba) uses a static permittivity of 17 to 26 by axis. Of three sites it is on the one that is lowest at a charge of +1, by 0.07 and 0.36 eV in PBEsol. Its other charges were started only there, and on another site its levels may differ. Of the twelve sites that O has, only three were calculated.", "As the Fermi level rises through the gap, the defect's charge goes from +1 to −1. (+1/−1) lies 4.14 eV above the valence-band top and 3.09 eV below the conduction-band bottom. It takes more than one electron at once (negative U), and there the charge 0 lies 1.22 eV higher.", "Counting from the valence-band top, the study from r²SCAN's energies, in HSE06's gap of 5.6 eV, has (+1/−1) at 2.66 eV. That puts (+1/−1) 2.92 eV below HSE06's conduction-band bottom.", "At a charge of +1, it has 1 S at 1.58 Å, where O had 1 S at 1.45 Å. At a charge of −1, it has 1 Sb at 2.05 Å, where O had 1 S at 1.45 Å (of which 1 S is now 2.66 Å away), and lies 1.2 Å off the site.", "At a charge of −1, DD-RSH-CAM leaves a force of 2.7 eV/Å, net of any in the perfect cell, on an atom, so that state might gain up to some tenths of an eV by relaxing.", "The remaining notes are on the crystal's structure and ground state.", "The ground state's band edges weren't searched for again with spin–orbit coupling, so its gap with that may be too wide."]}, "run_times": {"this_property": ["Our DFT code, r²SCAN DFPT permittivity and Born charges with their ground state (68 atoms, 12 k-points, further k-points of its own for the field's response): 83 s on 16 vCPUs (AMD EPYC).", "Our DFT code, RPA@r²SCAN dielectric matrix at one q-point with its ground state (68 atoms, 2 k-points, 3,794 empty bands, 100 eV screening cutoff): 10 min on 16 vCPUs (AMD EPYC).", "Our DFT code, DD-RSH-CAM single point (68 atoms, 8 k-points): 4.3 min on 32 vCPUs (AMD EPYC).", "Our DFT code, DD-RSH-CAM's screened stand-in single point with band energies (68 atoms, 8 k-points, bands at 1 k-point): 6.0 min on 32 vCPUs (AMD EPYC).", "Our DFT code, r²SCAN single point (68 atoms, 12 k-points): 13 s on 16 vCPUs (AMD EPYC).", "Our DFT code, HSE06 single point with band energies (68 atoms, 8 k-points, bands at 1 k-point): 5.2 min on 32 vCPUs (AMD EPYC).", "Our DFT code, r²SCAN single point with band energies (68 atoms, 30 k-points, bands at 4 k-points): 21 s on 16 vCPUs (AMD EPYC).", "Our DFT code, r²SCAN DFPT Γ-point phonons, permittivity and Born charges with their ground state (68 atoms, 12 k-points, further k-points of its own for the field's response): 7.2 min on 16 vCPUs (AMD EPYC).", "pydefect, finite-size charge corrections, 20 runs: 2 to 7 s each on 4 vCPUs, summing to 59 s.", "Its runs, timed or not, include those on the perfect crystal, and the semilocal search for the defect's structures."]}}